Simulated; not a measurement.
{"formula": "GaAl3N4", "space_group": "P-43m", "property": "point defect", "of": {"defect": "interstitial H"}, "method": {"name": "DD-RSH-CAM supercell at one k-point, with the atoms held where r²SCAN left them after a search in PBEsol, and corrected for its size", "program": "VASP 6.6.1, with our DFT code for the band gap and the permittivities, and pydefect 0.10.1 for the correction", "known_error": "Hydrogen's levels were 0.13 eV from measured ones on average in eight semiconductors, though in wide gaps it came out deep where a shallow state is also seen."}, "notes": ["Charges from +1 to −1 were calculated, in a supercell of 72 atoms whose images lie 9.8 Å apart. There, at one mean-value k-point, away from Γ, VASP relaxed ten defect structures with PBEsol, and then, with r²SCAN, the best at each charge that the defect held. A relaxation stops, often at its first step in the second functional, once it is predicted to gain under 4 meV more in the first or 8 meV in the second, and that gain is counted. One that runs out of steps may have up to 50 meV left. The size correction (after Kumagai and Oba) uses a static permittivity of 8.4.", "VASP then ran DD-RSH-CAM on four of the defect's structures and on the perfect cell, with the atoms held. Those are the states that were stable in r²SCAN or might become so, and the hybrid hasn't tested any other charge. The valence-band top is the perfect cell's highest level, moved by r²SCAN's step from its k-point to the true top, and the gap of 5.5 eV is DD-RSH-CAM's by our DFT code. DD-RSH-CAM's share of exact exchange falls from 100% at short range to 22% at long range, which is the inverse of the crystal's electronic permittivity, and is half way between at 0.3 Å.", "Only its likeliest places were calculated, so a lower one may have been missed. Only the nearest neighbours are listed, so longer bonds may be left out.", "The remaining notes are on the crystal's structure and ground state.", "The gap in r²SCAN is typically 20 to 30% too narrow, by our tests."], "caution": "The crystal's structure or ground state is in some doubt; see the notes after the results.", "values": {"host_band_gap_eV": 5.49, "stable_charges": [1, -1], "transition_levels": [{"charges": "+1/-1", "above_valence_band_eV": 3.68, "below_conduction_band_eV": 1.81}]}, "structure": {"cell": {"a": 4.401}, "sites": [["Ga", "1a", 0, 0, 0], ["Al", "3c", 0, 0.5, 0.5], ["N", "4e", 0.2555, 0.2555, 0.2555]], "relaxed_in": "r²SCAN", "starting_structure": "a calculated one from the Open Quantum Materials Database"}, "ground_state": {"method": "r²SCAN", "program": "our DFT code", "energy_above_hull_meV_per_atom": 20, "magnetic_order": "none"}, "notes_on_the_results": {"notes": ["As the Fermi level rises through the gap, the defect's charge goes from +1 to −1. (+1/−1) lies 3.68 eV above the valence-band top and 1.81 eV below the conduction-band bottom. It takes more than one electron at once (negative U), and there the charge 0 lies 1.11 eV higher.", "Counting from the valence-band top, the study from r²SCAN's energies, in HSE06's gap of 4.6 eV, has (+1/−1) at 3.07 eV. That puts (+1/−1) 1.56 eV below HSE06's conduction-band bottom.", "At a charge of +1, it has 1 N at 1.05 Å. At a charge of −1, it has 3 Al at 1.77 Å and 1 Ga at 1.87 Å.", "The remaining notes are on the crystal's structure and ground state.", "Another structure of this formula, one from Alexandria in space group Pmn2_1, lies 18 meV per atom below the crystal."]}, "run_times": {"this_property": ["Our DFT code, r²SCAN DFPT permittivity and Born charges with their ground state (8 atoms, 5×5×5 k-mesh, further k-points of its own for the field's response): 10 s on 4 vCPUs (AMD EPYC).", "Our DFT code, RPA@r²SCAN dielectric matrix at one q-point with its ground state (8 atoms, 4 k-points, 765 empty bands, 150 eV screening cutoff): 6 s on 4 vCPUs (AMD EPYC).", "Our DFT code, DD-RSH-CAM single point (8 atoms, 54 k-points): 8 s on 16 vCPUs (AMD EPYC).", "Our DFT code, DD-RSH-CAM's screened stand-in single point with band energies (8 atoms, 54 k-points, bands at 1 k-point): 11 s on 16 vCPUs (AMD EPYC).", "Our DFT code, r²SCAN single point (8 atoms, 5×5×5 k-mesh): 5 s on 4 vCPUs (AMD EPYC).", "Our DFT code, HSE06 single point with band energies (8 atoms, 54 k-points, bands at 1 k-point): 8 s on 16 vCPUs (AMD EPYC).", "Our DFT code, r²SCAN single point with band energies (8 atoms, 256 k-points, bands at 4 k-points): 6 s on 4 vCPUs (AMD EPYC).", "Our DFT code, r²SCAN DFPT Γ-point phonons, permittivity and Born charges with their ground state (8 atoms, 5×5×5 k-mesh, further k-points of its own for the field's response): 20 s on 4 vCPUs (AMD EPYC).", "pydefect, finite-size charge corrections, 15 runs: 2 to 5 s each on 4 vCPUs, summing to 49 s.", "Its runs, timed or not, include those on the perfect crystal, and the semilocal search for the defect's structures."]}}